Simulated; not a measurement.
{"formula": "Cu3Cr4(PO4)6", "space_group": "P-1", "property": "magnetic ground state among collinear orders", "method": {"name": "r²SCAN+U (U = 3 eV on Cu and 1 eV on Cr)", "program": "dft", "known_error": "On oxides and halides with a U in our tests, it told rightly whether a magnet has a net moment or is an antiferromagnet in 158 of 184, missed measured ordered moments by 0.3 μB on average, and gave an order to 10 of 11 that really have none. Its competing phases and elements may have used one too. Put on one zero, their energies agreed within 0.13 meV per atom in nine of ten, but about one magnetic run in fifty ended in another state."}, "notes": ["The moments are spins alone, and a site's is that within a sphere whose radius is about 0.4 of its atom's shortest bond.", "A label such as Cu1 counts that element's sites, in the structure's order.", "In our tests on ten oxides and oxychlorides of divalent Cu, the gap in r²SCAN with a U missed measured ones by 0.4 eV on average, and was from 1.0 too narrow to 0.4 too wide."], "caution": "Some of these results are doubtful; see the notes after them.", "values": {"magnetic_order": "antiferromagnetic", "kind_of_order_is_decided_in_this_method": true, "net_moment_μB_per_formula_unit": 0.0, "site_moments_μB": {"Cu1": [0.79, -0.79], "Cu2": [0.75, -0.75], "Cr1": [2.36, -2.36], "Cr2": [2.34, -2.34], "O1": [0.05, -0.05], "O4": [0.03, -0.03], "O8": [0.05, -0.05], "O12": [0.03, -0.03]}, "list_of_orders": [{"order": "the ground state's order (spins opposed in all of the Cr2–Cr2 pairs at 3.01 Å, none of the Cr1–Cu2 pairs at 3.08 Å, all of the Cr1–Cr1 pairs at 3.14 Å and half of the Cr2–Cu1 pairs at 3.59 Å)", "energy_meV_per_magnetic_atom": -8.1}, {"order": "spins opposed in all of the Cr2–Cr2 pairs at 3.01 Å, none of the Cr1–Cu2 pairs at 3.08 Å, none of the Cr1–Cr1 pairs at 3.14 Å and half of the Cr2–Cu1 pairs at 3.59 Å", "energy_meV_per_magnetic_atom": -7.1}, {"order": "spins opposed in all of the Cr2–Cr2 pairs at 3.01 Å, none of the Cr1–Cu2 pairs at 3.08 Å, all of the Cr1–Cr1 pairs at 3.14 Å and none of the Cr2–Cu1 pairs at 3.59 Å", "energy_meV_per_magnetic_atom": -7.0}, {"order": "Cr opposed to Cu (spins opposed in none of the Cr2–Cr2 pairs at 3.01 Å, all of the Cr1–Cu2 pairs at 3.08 Å, none of the Cr1–Cr1 pairs at 3.14 Å and all of the Cr2–Cu1 pairs at 3.59 Å)", "energy_meV_per_magnetic_atom": -4.8}, {"order": "parallel spins", "energy_meV_per_magnetic_atom": 0}]}, "structure": {"cell": {"a": 6.232, "b": 7.829, "c": 9.293, "alpha": 106.51, "beta": 107.29, "gamma": 100.75}, "sites": [["Cu", "1a", 0, 0, 0], ["Cu", "2i", 0.2847, 0.8156, 0.2973], ["Cr", "2i", 0.0479, 0.7106, 0.5207], ["Cr", "2i", 0.3813, 0.4582, 0.1089], ["P", "2i", 0.0967, 0.6039, 0.8366], ["P", "2i", 0.2244, 0.1452, 0.7642], ["P", "2i", 0.3988, 0.2373, 0.3691], ["O", "2i", 0.0096, 0.1877, 0.6571], ["O", "2i", 0.0771, 0.5532, 0.6577], ["O", "2i", 0.117, 0.5256, 0.1568], ["O", "2i", 0.1233, 0.8044, 0.919], ["O", "2i", 0.2047, 0.9428, 0.6986], ["O", "2i", 0.2238, 0.2019, 0.9384], ["O", "2i", 0.2494, 0.291, 0.4662], ["O", "2i", 0.2852, 0.0353, 0.244], ["O", "2i", 0.3163, 0.5485, 0.9216], ["O", "2i", 0.3608, 0.7414, 0.5021], ["O", "2i", 0.4425, 0.364, 0.2776], ["O", "2i", 0.4557, 0.2623, 0.7632]], "relaxed_in": "r²SCAN+U (U = 3 eV on Cu and 1 eV on Cr)", "starting_structure": "a calculated one from the Open Quantum Materials Database"}, "ground_state": {"method": "r²SCAN+U", "program": "dft", "energy_above_hull_meV_per_atom": 2}, "notes_on_the_results": {"notes": ["By their coarse meshes of k-points, the list's energies can be several meV off.", "Spins are opposed in all of the Cr2–Cr2 pairs at 2.98 Å and in none of the Cr1–Cu2 pairs at 3.08 Å.", "This is the lowest state found from 61 collinear starts. The list's distances and energies, per Cu or Cr atom, are from rougher runs with fewer k-points, on the structure relaxed from parallel spins. With the two compared states relaxed and with the full k-points, this state lies 8.8 meV per Cu or Cr atom below parallel spins. The list leaves out further states, from −7.0 up.", "The electrons with a U may settle in several states, and this is the lowest that a search found in this cell."]}}